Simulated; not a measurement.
{"formula": "MoP", "space_group": "P-6m2", "property": "dilute substitutional solute", "of": {"solute": "F", "on_the_site_of": "P"}, "method": {"name": "r²SCAN supercell, relaxed in a fixed cell and corrected for its strain", "program": "dft", "known_error": "In pure non-magnetic metals, plain r²SCAN missed 22 measured heats of solution by 0.13 eV on average and up to 0.5, 32 changes of volume by 0.6 Å³ and up to 3.8, with transition metals' the worst, and 18 bindings with a vacancy by 0.07 eV and up to 0.2, and all three heats at saturation were 0.3 to 0.7 eV too high; no compound was checked."}, "notes": ["One atom of F took the place of one of P in a supercell of 54 atoms that repeats every 9.5 Å, and the atoms were relaxed in the fixed cell."], "values": {"replaces": "P", "heat_of_solution_from_its_element_eV": -0.45, "chemical_potential_of_the_replaced_atom_for_that_heat_from_its_element_eV": -1.42, "heat_of_solution_at_saturation_eV": 3.02, "change_of_volume_Å3_per_solute_atom": -0.6, "strongest_binding_with_a_neighbouring_vacancy_eV": 0.94, "that_vacancy_is_of": "Mo"}, "structure": {"cell": {"a": 3.235, "c": 3.182}, "sites": [["Mo", "1a", 0, 0, 0], ["P", "1d", "1/3", "2/3", 0.5]], "relaxed_in": "r²SCAN", "starting_structure": "a measured one from the Crystallography Open Database"}, "ground_state": {"method": "r²SCAN", "program": "dft", "energy_above_hull_meV_per_atom": 0, "magnetic_order": "none"}, "notes_on_the_results": {"notes": ["Its heat of solution on P is −0.45 eV, counted from F₂ molecules, so dissolving it gives off heat. That is for the growth of the host that favours the solute most, with a chemical potential, counted from the element at 0 K, of −1.42 eV for P, in equilibrium with elemental Mo. At saturation the heat on P is 3.02 eV, with chemical potentials, counted from the elements at 0 K, of −3.46 eV for F and −1.41 eV for P, in equilibrium with solid MoF₃ from the Materials Project and solid Mo₃P from the Materials Project. The higher the heat at saturation, the less dissolves there. The other elements' sites weren't calculated, and may be cheaper.", "Relaxing moves the nearest atoms: 6 Mo by 0.06 Å outwards on average. The F ends 0.49 Å off the site, and as nearest neighbours has 6 Mo at 2.22 to 2.87 Å and 1 P at 2.69 Å. By the cell's stress and the host's bulk modulus, each atom of F would shrink the crystal by 0.6 Å³, or 4% of a mean atom's volume. This state has no moments, and no run started with one on the solute.", "Its binding energy with a vacancy of Mo at 2.45 Å is 0.94 eV, so they attract. There the F, which is on P, moves 0.45 Å towards the empty site, which is 18% of the way. With other neighbours it is 0.06 eV for P at 3.18 Å and −0.13 eV for P at 3.23 Å. Each is counted from the solute and the vacancy in cells of their own, with every cell corrected for its strain. A lone vacancy takes 1.75 eV on P and 2.44 eV on Mo, in the growth for which the heat of solution is given. The vacancies' order may differ at other chemical potentials. No other form of a vacancy was sought, such as one in which another element's atom has moved in or two neighbours have bonded, and that can be much cheaper. A vacancy of Mo is rare on its own, as it takes over 0.3 eV more than the cheapest. But at its best place beside the F it's cheaper than any lone vacancy, and no other there is over 0.3 eV cheaper still, so its binding counts.", "No site between the atoms was calculated. Each cell was relaxed again after the F, or a lone vacancy's neighbour, had been pushed 0.3 Å off its place, so that no symmetry could hold it. That lowered the cell's energy by 0.21 eV for the lone F on P, and the results above are for that form. A lower form may still have been missed. Zero-point motion and the entropy of vibrations are left out."]}, "run_times": {"this_property": ["Choice of a supercell: 3 s on 16 vCPUs (AMD EPYC).", "r²SCAN single point, 4 runs: from 6 s (2 atoms, 18×18×18 k-mesh) to 8.0 min (54 atoms, 3×3×3 k-mesh, spin-polarised) on 4 vCPUs, summing to 8.3 min.", "r²SCAN single point, 13 runs: from 39 s (54 atoms, 3×3×3 k-mesh, spin-polarised) to 8.2 min (54 atoms, 6×6×6 k-mesh) on 16 vCPUs, summing to 25 min.", "r²SCAN relaxation in a fixed cell, 19 runs (3×3×3 k-mesh): from 23 s (54 atoms, 6 steps) to 3.2 min (53 atoms, 6 steps) on 16 vCPUs, summing to 19 min.", "Together these used 12 vCPU-hours.", "Its runs, timed or not, include those on the perfect crystal, but not any shared ones behind its elements' energies and its competing phases."]}}